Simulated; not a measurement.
{"formula": "Fe2Ir", "space_group": "Cmcm", "property": "magnetic ground state among collinear orders", "method": {"name": "r²SCAN", "program": "dft", "known_error": "On metals of V to Ni other than oxides and halides in our tests, it told rightly whether a magnet has a net moment or is an antiferromagnet in 82 of 96, made strong magnets' net moments 14% too large on average, and gave moments to 13 of 22 that have no magnetic order. Its competing phases and elements may have used any of our builds. Put on one zero, their energies agreed within 0.13 meV per atom in nine of ten, but about one magnetic run in fifty ended in another state."}, "notes": ["The moments are spins alone, and a site's is that within a sphere whose radius is about 0.4 of its atom's shortest bond.", "A label such as Fe1 counts that element's sites, in the structure's order.", "The values with spin–orbit coupling rest on a further run, with no atom moved and the spins started along c. All the others leave it out.", "Moments that are too large can reverse the polarisation's sign, as they do in iron.", "r²SCAN puts the magnetic metals Cr, Fe and Co too low in energy beside many of their compounds, so one that has been made can seem unstable, most of all where that element is among its competing phases.", "In our tests r²SCAN made most magnetic metals' net moments too large, a few by over half. A weak moment can be several times too large, and even a large one may not be real.", "The magnetic orders were compared without spin–orbit coupling, which is strong on Ir, and can change which is lowest."], "caution": "Some of these results are doubtful; see the notes after them.", "structure": {"cell": {"a": 2.935, "b": 12.647, "c": 4.215}, "sites": [["Fe", "4c", 0, 0.0874, 0.25], ["Fe", "4c", 0, 0.7486, 0.25], ["Ir", "4c", 0, 0.4161, 0.25]], "relaxed_in": "r²SCAN", "starting_structure": "a calculated one from the Alexandria database"}, "values": {"magnetic_order": "ferromagnetic", "kind_of_order_is_decided_in_this_method": true, "net_moment_μB_per_formula_unit": 7.02, "magnetisation_T": 2.09, "site_moments_μB": {"Fe1": 3.21, "Fe2": 3.06, "Ir": 0.94}, "spin_polarisation_at_fermi_level_percent": -31, "with_spin_orbit": {"sizes_of_spin_moments_μB": {"Fe": {"from": 3.06, "to": 3.2}, "Ir": 0.92}, "net_spin_moment_μB_per_formula_unit": 6.99}, "without_it_on_the_same_k_points": {"sizes_of_spin_moments_μB": {"Fe": {"from": 3.07, "to": 3.23}, "Ir": 0.95}, "net_spin_moment_μB_per_formula_unit": 7.06}, "list_of_orders": [{"order": "parallel spins", "energy_meV_per_magnetic_atom": 0}, {"order": "spins opposed in none of the Fe1–Fe2 pairs at 2.51 Å, none of the Fe2–Fe2 pairs at 2.57 Å, all of the Fe1–Fe1 pairs at 3.05 Å and all of the Fe1–Fe2 pairs at 4.28 Å", "energy_meV_per_magnetic_atom": 81}, {"order": "spins opposed in none of the Fe1–Fe2 pairs at 2.51 Å, half of the Fe2–Fe2 pairs at 2.57 Å, half of the Fe1–Fe1 pairs at 3.05 Å and all of the Fe1–Fe2 pairs at 4.28 Å", "energy_meV_per_magnetic_atom": 146}, {"order": "spins opposed in all of the Fe1–Fe2 pairs at 2.51 Å, half of the Fe2–Fe2 pairs at 2.57 Å, half of the Fe1–Fe1 pairs at 3.05 Å and all of the Fe1–Fe2 pairs at 4.28 Å", "energy_meV_per_magnetic_atom": 252}]}, "ground_state": {"method": "r²SCAN", "program": "dft", "energy_above_hull_meV_per_atom": 20}, "notes_on_the_results": {"notes": ["By their coarse meshes of k-points, the list's energies can be several meV off.", "The polarisation is averaged over about 0.1 eV, and is negative since it favours the minority spin.", "The crystal's relaxation moved far from the starting structure.", "This is the lowest state found from 25 collinear starts. The list's distances and energies, per Fe, are from rougher runs with fewer k-points, on the structure relaxed from parallel spins. With the two compared states relaxed and with the full k-points, the best other state lies 76 meV per Fe higher. The list leaves out further states, from +161 up."]}}